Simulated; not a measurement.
{"formula": "RuPdZnGa", "space_group": "Pmmm", "property": "Bader charges", "method": {"name": "r²SCAN, with Bader's analysis of the density", "program": "our DFT code", "known_error": "In our tests on over 100 crystals, our DFT code's and VASP's mean charges of an element differed by 0.01 e in the median, and by about 0.3 e at most, in perchlorates, where our DFT code's match a calculation with all the electrons."}, "notes": ["A Bader charge is not an oxidation state: in a salt it's usually smaller, and in an alloy it also counts how the atoms share the space.", "Our own script averages the atoms' charges, and gives any maximum of the density on a bond between two like atoms of a non-metal or metalloid to those atoms.", "Electrons between the atoms, as in an electride, count as an atom's unless the density has a maximum there."], "structure": {"cell": {"a": 3.113, "b": 4.138, "c": 4.252}, "sites": [["Ru", "1a", 0, 0, 0], ["Pd", "1g", 0, 0.5, 0.5], ["Zn", "1d", 0.5, 0, 0.5], ["Ga", "1f", 0.5, 0.5, 0]], "relaxed_in": "r²SCAN", "starting_structure": "a calculated one from the Alexandria database"}, "values": {"mean_charges_e": {"Ru": -0.47, "Pd": -0.52, "Zn": 0.45, "Ga": 0.53}, "mean_basin_volumes_Å3": {"Ru": 16.6, "Pd": 16.1, "Zn": 10.6, "Ga": 11.4}}, "ground_state": {"method": "r²SCAN", "program": "our DFT code", "energy_above_hull_meV_per_atom": 19, "magnetic_order": "none"}, "run_times": {"this_property": ["Our DFT code, r²SCAN single point with Bader charges (4 atoms, 3,630 k-points): 38 s on 4 vCPUs (Intel Xeon)."]}}